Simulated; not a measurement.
{"formula": "CsTmCdTe3", "space_group": "Cmcm", "property": "relaxed structure and ground state", "method": {"name": "r²SCAN", "program": "VASP 6.6.1", "in_general": "The crystal is relaxed with density functional theory in VASP, a plane-wave PAW code, using r²SCAN, a meta-GGA functional, with spin. DFT starts from a learned potential's guess (PET-MAD or PET-OMat) where that lies near the starting structure, and from the starting structure too where the guess goes far. A few collinear magnetic orders are tried wherever a moment survives, and the relaxation keeps the starting symmetry unless such an order lowers it. All this is at 0 K, for perfectly ordered crystals, without zero-point energy, spin–orbit coupling, a Hubbard U or long-range dispersion forces. VASP gives the energies, forces and stresses, and our own optimiser moves the atoms and the cell, with the stress corrected for the finite cutoff.", "caveats": ["Tm's empty 4f level may really lie below the conduction band, and narrow the gap.", "Holding 4f in the core leaves false steps in formation energy. Beyond La's own error against measurement, our sesquioxides in plain r²SCAN are bound too weakly by 0.4 eV for each Pr, 0.2 for Nd and 0.1 for Sm, Gd or Lu, and too strongly by 0.1 for Tb to Er and 0.25 for Tm.", "The steps are smaller in halides and alloys. The energy above competing phases mostly cancels these steps. A frozen 4f shell overstates the lanthanides' contraction. In our r²SCAN tests against measured cells, insulators' volumes were typically 2% too large with Pr or Nd and 1 to 2% too small with Dy to Tm, against 0.5% too large with Y, La or Lu.", "Spin–orbit coupling, which is left out, may narrow this gap. In our tests on 257 tellurides, pooled over methods from PBE and r²SCAN to hybrids and G₀W₀, it took 0.2 eV off the gap in the median, and up to 0.6.", "Our PAW files hold the 4f electrons of Tm in the core, as those of a trivalent ion, so its 4f moments and levels are left out unless a method treats that shell by name."]}, "notes": ["Tm is calculated as trivalent, with its 4f electrons held in the core, so their moment and levels are left out."], "structure": {"cell": {"a": 4.489, "b": 17.118, "c": 11.78}, "sites": [["Cs", "4c", 0, 0.2509, 0.25], ["Tm", "4a", 0, 0, 0], ["Cd", "4c", 0, 0.54, 0.25], ["Te", "4c", 0, 0.9371, 0.25], ["Te", "8f", 0, 0.3798, 0.5442]], "relaxed_in": "r²SCAN", "starting_structure": "a measured one from the Crystallography Open Database", "before_relaxation": {"space_group": "Cmcm", "cell": {"a": 4.457, "b": 16.824, "c": 11.696}, "sites": [["Cs", "4c", 0, 0.2519, 0.25], ["Tm", "4a", 0, 0, 0], ["Cd", "4c", 0, 0.5409, 0.25], ["Te", "4c", 0, 0.9363, 0.25], ["Te", "8f", 0, 0.3774, 0.5439]]}}, "values": {"volume_Å3_per_atom": 37.72, "density_g_per_cm3": 5.85, "band_gap_eV": 1.94, "least_direct_gap_eV": 1.95, "magnetic_order_without_4f_moments": "none"}, "measured": ["Measured at an unlisted temperature: a = 4.457 Å, b = 16.824 Å and c = 11.696 Å (Liu et al., Inorganic Chemistry, 2008; COD 4304180). The relaxed volume is 3.2% larger. In the measured cell, the relaxed fractional coordinates put every atom within 0.05 Å of its measured place."], "notes_on_the_results": {"notes": ["Relaxed CsTmCdTe₃: space group Cmcm, 12 atoms in the primitive cell, 37.72 Å³ per atom, 5.85 g/cm³", "Neighbours: Cs has 8 Te (2 at 3.90, 4 at 3.99 and 2 at 4.11 Å). Tm has 6 Te (4 at 3.09 and 2 at 3.14 Å) [TmTe₆ octahedron, angles 86 to 94°]. Cd has 4 Te (2 at 2.79 and 2 at 2.85 Å) [CdTe₄ tetrahedron, angles 104 to 121°]. Te1 has 2 Cd at 2.85 Å, 2 Tm at 3.14 Å and 2 Cs at 3.90 Å. Te2 has 1 Cd at 2.79 Å, 2 Tm at 3.09 Å and 3 Cs (2 at 3.99 and 1 at 4.11 Å). The shortest Tm–Cd distance is 3.77 Å.", "Formation energy: −1.287 eV per atom, from bcc Cs (space group Im-3m), hcp Tm (space group P6_3/mmc; taken without spin, though weak 5d moments would lower it by about 25 meV per atom), hcp Cd (space group P6_3/mmc) and trigonal Te (space group P3_121).", "Holding 4f in the core leaves false steps in formation energy. Beyond La's own error against measurement, our sesquioxides in plain r²SCAN are bound too weakly by 0.4 eV for each Pr, 0.2 for Nd and 0.1 for Sm, Gd or Lu, and too strongly by 0.1 for Tb to Er and 0.25 for Tm. The steps are smaller in halides and alloys. The energy above competing phases mostly cancels these steps. A frozen 4f shell overstates the lanthanides' contraction. In our r²SCAN tests against measured cells, insulators' volumes were typically 2% too large with Pr or Nd and 1 to 2% too small with Dy to Tm, against 0.5% too large with Y, La or Lu. Tm's empty 4f level may really lie below the conduction band, and narrow the gap.", "Magnetism: no moments survive from a start with parallel spins. Tm's 4f moment is left out, since its 4f electrons are held in the core.", "Band gap (r²SCAN): 1.94 eV, indirect, from Γ to the zone-boundary point k = (0, 1, 0). The least direct gap is 1.95 eV, at Γ. Spin–orbit coupling, which is left out, may narrow this gap. In our tests on 257 tellurides, pooled over methods from PBE and r²SCAN to hybrids and G₀W₀, it took 0.2 eV off the gap in the median, and up to 0.6. Here k is in the reciprocal axes of the conventional cell."]}, "run_times": {"this_calculation": ["VASP, r²SCAN single point (12 atoms, 12 k-points, spin-polarised, light settings): 2.8 min on 4 vCPUs (Intel Xeon).", "The learned potential PET-OMat, finite-difference Hessian to precondition DFT's relaxation, 2 runs (12 atoms): 9 to 13 s each on 4 vCPUs (AMD EPYC).", "VASP, r²SCAN relaxation (12 atoms, 12 k-points, 4 steps): 6.5 min on 4 vCPUs (Intel Xeon).", "VASP, r²SCAN relaxation (12 atoms, 81 k-points, 3 steps): 5.1 min on 16 vCPUs (Intel Xeon).", "VASP, r²SCAN single point with band energies (12 atoms, 24 k-points, bands at 56 k-points): 3.7 min on 16 vCPUs (Intel Xeon).", "Together these used 3.0 vCPU-hours."]}}